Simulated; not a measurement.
{"formula": "HgReF6", "space_group": "P-1", "property": "band gap", "method": {"name": "HSE06, without phonons or spin–orbit coupling", "program": "dft", "known_error": "In our one test on a magnet of a 4d or 5d metal HSE06's gap was about 2 eV wider than the measured one, and in 44 magnetic insulators of 3d metals it missed by 0.7 eV on average."}, "notes": ["The least direct gap is taken within one spin.", "HSE06's band edges were sought on its k-mesh, at points where the ground state's bands lie at or near their edges, and where its own levels pointed to a narrower gap. So a place that symmetry doesn't fix is usually taken from those bands, and is only rough.", "HSE06 with spin–orbit coupling isn't set up here for magnets.", "Spin–orbit coupling, which is left out, may change this gap.", "An atomic sphere holds only a third to three quarters of a 4d or 5d ion's spin.", "Coordinates of k are in the reciprocal axes of the conventional cell.", "The remaining notes are on the crystal's structure and ground state.", "Without a U, r²SCAN+rVV10 can turn an insulating oxide or halide with moments into a metal.", "The magnetic orders were compared without spin–orbit coupling, which is strong on Re, and can change which is lowest.", "r²SCAN+rVV10 can give a metal moments that are too large, or that the real one lacks, and can choose the wrong order."], "values": {"band_gap_eV": 0.84, "gap_type": "indirect", "valence_top_at": "near k = (0, 0.2, 0.2)", "conduction_bottom_at": "near k = (−0.06, 0.12, 0.11)", "least_direct_gap_eV": 0.88, "least_direct_gap_at": "near k = (−0.06, 0.14, 0.14)", "band_gap_with_spin_orbit_eV": null, "sizes_of_the_largest_moments_within_atomic_spheres_μB": {"Re": 0.85, "Hg": 0.35}}, "structure": {"cell": {"a": 4.709, "b": 5.137, "c": 5.28, "alpha": 88.75, "beta": 88.46, "gamma": 72.97}, "sites": [["Hg", "1a", 0, 0, 0], ["Re", "1h", 0.5, 0.5, 0.5], ["F", "2i", 0.1045, 0.7143, 0.5621], ["F", "2i", 0.4121, 0.3575, 0.2019], ["F", "2i", 0.4419, 0.2088, 0.6886]], "relaxed_in": "r²SCAN+rVV10", "starting_structure": "a calculated one from the Alexandria database"}, "ground_state": {"method": "r²SCAN+rVV10", "program": "dft", "energy_above_hull_meV_per_atom": 81, "band_gap_eV": 0.0, "band_gap_with_spin_orbit_eV": 0.0, "magnetic_order": "ferromagnetic"}, "notes_on_the_results": {"notes": ["At their nearest, the two edges' k-points lie 0.15 Å⁻¹ apart.", "Both edges belong to the majority spin.", "The structure was relaxed as a metal's, since r²SCAN+rVV10 leaves it no gap.", "The remaining notes are on the crystal's structure and ground state.", "The crystal's relaxation began in space group C2/m with 8 atoms in the primitive cell, and didn't keep that symmetry."]}, "run_times": {"this_property": ["HSE06 single point with band energies, 5 runs (8 atoms, 150 k-points, spin-polarised): from 30 s (bands at 15 k-points) to 68 s (bands at 16 k-points) on 16 vCPUs, summing to 3.8 min.", "PBEsol+U single point, 5 runs (8 atoms, 3×3×3 k-mesh, spin-polarised): 7 to 9 s each on 4 vCPUs (Intel Xeon), summing to 39 s.", "PBEsol+U search for the lowest filling of the orbitals (8 atoms, 3×3×3 k-mesh, spin-polarised, light settings): 26 s on 4 vCPUs (Intel Xeon).", "Together these used 66 vCPU-minutes."]}}